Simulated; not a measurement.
{"formula": "Ba3ZnU2O9", "space_group": "P-3m1", "property": "band gap", "method": {"name": "HSE06, without phonons or spin–orbit coupling", "program": "dft", "known_error": "We have no test on such magnets, and in our tests on four magnetic dioxides of actinides HSE06 missed the measured gap by 0.3 eV on average."}, "notes": ["Spin–orbit coupling, which is left out, splits a partly filled f shell, and may change this gap markedly.", "The remaining notes are on the crystal's structure and ground state.", "The ground state's moments on uranium are the spins alone, without the orbital moments that spin–orbit coupling brings. The real moments on uranium, and their order, may be quite different, or they may vanish.", "r²SCAN+U can choose the wrong magnetic order, or give one to a crystal that really has none."], "structure": {"cell": {"a": 6.036, "c": 7.469}, "sites": [["Ba", "1a", 0, 0, 0], ["Ba", "2d", "1/3", "2/3", 0.3503], ["Zn", "1b", 0, 0, 0.5], ["U", "2d", "1/3", "2/3", 0.8223], ["O", "3e", 0.5, 0, 0], ["O", "6i", 0.1671, 0.8329, 0.6656]], "relaxed_in": "r²SCAN+U (U = 1 eV on uranium)", "starting_structure": "a calculated one from the Alexandria database"}, "values": {"band_gap_eV": 3.81, "gap_type": "indirect, but nearly direct", "valence_top_at": "K", "conduction_bottom_at": "Γ", "least_direct_gap_eV": 3.82, "least_direct_gap_at": "Γ", "band_gap_with_spin_orbit_eV": null, "sizes_of_the_largest_moments_within_atomic_spheres_μB": {"U": 0.86}}, "ground_state": {"method": "r²SCAN+U", "program": "dft", "energy_above_hull_meV_per_atom": 0, "band_gap_eV": 2.6, "band_gap_with_spin_orbit_eV": 2.31, "magnetic_order": "antiferromagnetic"}, "notes_on_the_results": {"notes": ["HSE06 with spin–orbit coupling isn't set up here for magnets. The change that the coupling makes in r²SCAN+U would leave a gap of 3.52 eV, but what it does to this partly filled shell there needn't hold in HSE06."]}, "run_times": {"this_property": ["HSE06 single point with band energies, 2 runs (15 atoms, 36 k-points, bands at 3 k-points, spin-polarised): 2.9 to 3.1 min each on 16 vCPUs (Intel Xeon).", "PBEsol+U single point, 2 runs (15 atoms, 18 k-points, spin-polarised): 20 to 23 s each on 4 vCPUs (Intel Xeon).", "PBEsol+U search for the lowest filling of the orbitals (15 atoms, 18 k-points, spin-polarised, light settings): 22 s on 4 vCPUs (Intel Xeon).", "Together these used 1.7 vCPU-hours."]}}